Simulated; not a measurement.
{"reaction": "Ta(NEt2)5 + HF → TaF(NEt2)4 + HNEt2", "what": "Exchange of NEt2 in pentakis(diethylamido)tantalum with HF, in the gas", "ligands": {"NEt2": "diethylamido"}, "about": "Each species is calculated as one uncharged molecule in vacuum, in its lowest form found, whatever its form in a real solid, liquid or vapour. Molecules are chosen to fill series, and some have never been made.", "series": ["Exchange of X in TaX5 with HF, in the gas", "Exchange of NEt2 in Ta(NEt2)5 with a co-reactant, in the gas"], "method": {"program": "The DFT code, in Gaussian basis sets, with all electrons and scalar relativity (X2C).", "structures": "Shapes, conformers and spins were searched with the learned potential OrbMol-v2. The lowest few of each spin were then relaxed in PBE0-D3(BJ), which also gave the harmonic vibrations. That used x2c-TZVPPall on C and H, and the energies' basis on other atoms.", "energies": "Single points on those structures, each with a search for lower electronic states, in x2c-TZVPPall (quadruple zeta from K on) with added diffuse functions, and with no counterpoise correction. Open shells are unrestricted, and so is a singlet where that lowers it. Each species has the spin that is lowest in ωB97M-V, which is the main method. ωB97M(2) is a double hybrid.", "thermal_terms": "An ideal gas at 1 bar, of rigid rotors with PBE0-D3(BJ)'s unscaled harmonic vibrations. The entropy of modes under about 100 cm⁻¹ is damped by Grimme's formula. Only one conformer counts, so entropies and free energies of floppy molecules are rough. All the methods share these terms, and the spin–orbit shift.", "charges_and_bond_orders": "Intrinsic charges and spin populations come from the DFT code's own form of intrinsic atomic orbitals, and bond orders are Wiberg–Mayer indices in similar orbitals.", "spin_orbit_coupling": "Its shift is that of self-consistent two-component PBE0, in a triple-zeta basis with spin–orbit core potentials on heavy atoms. A light degenerate radical has its first-order lowering instead, and a free F, Cl or Br atom has its hydride's shift plus that lowering (an atom's from the DFT code's built-in PBE atom)."}, "check_against_measurements": "This reaction counts as unchecked, as the check had too few cases like it. On 30 measured exchange enthalpies (nearly all the mean, per ligand, of replacing all of a centre's halides, methyls or hydrides with HF or water), ωB97M-V is off by a mean of 5 kJ/mol (11%), and passes the marks that were set beforehand.", "check_of_the_search": "Of 139 random reactions that were searched again, with 2.5 times the effort and other random starts, 0 of 263 species and 2 of 32 saddles came out over 4 kJ/mol lower. The largest fall in a barrier was 41 kJ/mol (13%). The reaction enthalpies moved by a mean of 0.1 kJ/mol (0.04%). That leaves out 1 whose repeat hadn't ended.", "products_less_reactants": {"enthalpy_at_298_K_kJ_per_mol": {"ωB97M-V": -122.6, "PBE0-D3(BJ)": -119.2, "r²SCAN-D4": -130.8, "ωB97M(2)": -120.6}, "agreement": "The 4 values agree on its sign. They span 12 kJ/mol, or 9% of ωB97M-V's.", "its_parts_kJ_per_mol": {"ωB97M-V electronic energy": -128.2, "spin–orbit shift": 0.4, "PBE0-D3(BJ) zero-point energy": 8.3, "heating to 298 K": -3.1}, "PBE0-D3(BJ)_entropy_at_298_K_J_per_mol_K": 69, "ωB97M-V_Gibbs_energy_at_1_bar_kJ_per_mol": {"298 K": -143, "500 K": -156, "700 K": -168}, "D3(BJ)_dispersion's_part_of_PBE0's_value_kJ_per_mol": 44.4}, "barrier": {"path": "One step, in the reactant's spin, in which one molecule of the co-reactant binds to the centre, and passes a hydrogen to the leaving ligand's donor atom. No other mechanism was searched, and one may be faster. Any complex of the two reactants isn't calculated here. Where a Lewis acid meets a base such as NH3 or H2O, the barrier from their complex can be higher by 100 kJ/mol or more.", "search": "It's the lowest found in 48 tries with the learned potential OrbMol-v2, refined in PBE0-D3(BJ). It was followed downhill to both sides in PBE0-D3(BJ) too. ", "check_against_measurements": "This kind of step is unchecked, as the check had no such case. A check on 9 measured activation energies (of β-hydride elimination from alkyls of B, Al and Ga, and of the decay of SiH4, Si2H6 and GeH4) missed its marks, as only 5 gave a saddle in PBE0. With ωB97M-V added for such saddles, 9 of the same cases give one, and ωB97M-V is off by a mean of 10 kJ/mol (6.3%), and most on Si2H6, whose saddle lies under its products. Its changes between like molecules are 83% off, and too few are clear for a verdict.", "from_the_separate_reactants_to_the_saddle_without_tunnelling": {"enthalpy_at_298_K_kJ_per_mol": {"ωB97M-V": 2.2, "PBE0-D3(BJ)": -1.4, "r²SCAN-D4": -6.8, "ωB97M(2)": 0.7}, "agreement": "The 4 values leave its sign open, as at least one is within 4 kJ/mol of zero. They span 9 kJ/mol.", "its_parts_kJ_per_mol": {"ωB97M-V electronic energy": -1.6, "spin–orbit shift": 0.0, "PBE0-D3(BJ) zero-point energy": 10.1, "heating to 298 K": -6.4}, "PBE0-D3(BJ)_entropy_at_298_K_J_per_mol_K": -155, "ωB97M-V_Gibbs_energy_at_1_bar_kJ_per_mol": {"298 K": 49, "500 K": 80, "700 K": 112}, "D3(BJ)_dispersion's_part_of_PBE0's_value_kJ_per_mol": -9.6}, "saddle_in_PBE0-D3(BJ)": {"imaginary_wavenumber_cm⁻¹": 86, "breaking": [{"bond": "F–H", "length_Å": 1.049, "order": 0.48}, {"bond": "Ta–N", "length_Å": 2.199, "order": 0.56}], "forming": [{"bond": "N–H", "length_Å": 1.424, "order": 0.33}, {"bond": "Ta–F", "length_Å": 3.19, "order": 0.04}], "moving_hydrogen's_intrinsic_charge_e": 0.38, "centre's_intrinsic_charge_e": 1.56, "atoms_Å": "Ta 0.000 0.000 0.000; C -0.153 -3.397 2.236; C 0.733 -2.392 1.521; N 0.209 -1.923 0.241; C -0.127 -2.972 -0.710; C 1.011 -3.931 -1.012; H 0.271 -3.627 3.215; H -0.234 -4.334 1.684; H -1.158 -3.005 2.391; H 0.882 -1.521 2.165; H 1.728 -2.828 1.370; H -0.988 -3.542 -0.338; H -0.455 -2.485 -1.627; H 1.894 -3.401 -1.373; H 0.702 -4.635 -1.786; H 1.305 -4.513 -0.137; C -3.651 -1.382 -1.009; C -2.860 -0.977 0.228; N -2.032 0.218 0.081; C -2.828 1.431 -0.096; C -4.085 1.562 0.757; H -4.290 -0.573 -1.369; H -4.296 -2.232 -0.774; H -2.987 -1.676 -1.823; H -3.560 -0.836 1.061; H -2.227 -1.813 0.519; H -3.151 1.525 -1.142; H -2.179 2.287 0.090; H -4.494 2.564 0.617; H -4.862 0.851 0.469; H -3.895 1.430 1.823; C 3.919 -0.687 0.892; C 3.028 -0.401 -0.311; N 1.961 0.563 -0.063; C 2.481 1.923 -0.018; C 2.724 2.564 -1.377; H 3.347 -1.126 1.710; H 4.708 -1.389 0.613; H 4.402 0.216 1.267; H 2.594 -1.340 -0.656; H 3.666 -0.048 -1.134; H 1.780 2.559 0.517; H 3.416 1.941 0.556; H 3.145 3.562 -1.240; H 1.787 2.667 -1.925; H 3.423 1.992 -1.992; C -1.302 2.078 -3.085; C -1.259 0.582 -2.806; N -0.097 0.178 -2.021; C 1.056 0.103 -2.918; C 1.122 -1.195 -3.709; H -2.206 2.336 -3.642; H -1.296 2.643 -2.152; H -0.447 2.407 -3.678; H -1.258 0.040 -3.760; H -2.162 0.282 -2.288; H 1.036 0.944 -3.621; H 1.968 0.212 -2.346; H 0.206 -1.384 -4.271; H 1.946 -1.155 -4.426; H 1.294 -2.047 -3.051; C 1.519 2.440 3.416; C 1.230 1.081 2.794; N 0.029 1.020 1.948; C -1.158 1.089 2.811; C -1.547 -0.226 3.461; H 0.746 2.758 4.117; H 1.610 3.212 2.651; H 2.460 2.396 3.969; H 1.142 0.339 3.600; H 2.084 0.778 2.197; H -1.990 1.457 2.223; H -0.992 1.837 3.593; H -2.398 -0.084 4.131; H -0.732 -0.648 4.053; H -1.834 -0.955 2.704; F -0.293 3.105 0.669; H -0.115 2.262 1.267"}}, "rates": {"method": "Transition-state theory for this one path, with no tunnelling or recrossing, for a free precursor molecule in 100 Pa of the co-reactant. It's capped where the step or its reverse would outrun the collisions of hard spheres 5 Å across. Where the two bind by over about 90 kJ/mol, most of the precursor can be held as their complex, and reacts more slowly than this. It's the forward rate alone, in the high-pressure limit, so a small molecule at a reactor's pressure can be far slower, and a surface far faster. The rates aren't checked against measurements, and an error of 10 kJ/mol changes one 8-fold at 300 °C. The methods share their entropies, whose error can be tenfold too, and isn't in the spread.", "200 °C": {"log10_of_the_rate_per_s": {"ωB97M-V": 1.6, "PBE0-D3(BJ)": 2.0, "r²SCAN-D4": 2.6, "ωB97M(2)": 1.8}, "spread_across_methods_in_powers_of_ten": 1.0, "in_ωB97M-V": {"set_by": "the saddle", "ΔH_kJ_per_mol": 0, "log10_of_the_prefactor_of_exp(−ΔH/RT)_per_s": 1.7}}, "300 °C": {"log10_of_the_rate_per_s": {"ωB97M-V": 1.7, "PBE0-D3(BJ)": 2.1, "r²SCAN-D4": 2.6, "ωB97M(2)": 1.9}, "spread_across_methods_in_powers_of_ten": 0.8, "in_ωB97M-V": {"set_by": "the saddle", "ΔH_kJ_per_mol": 0, "log10_of_the_prefactor_of_exp(−ΔH/RT)_per_s": 1.7}}, "400 °C": {"log10_of_the_rate_per_s": {"ωB97M-V": 1.8, "PBE0-D3(BJ)": 2.1, "r²SCAN-D4": 2.5, "ωB97M(2)": 1.9}, "spread_across_methods_in_powers_of_ten": 0.7, "in_ωB97M-V": {"set_by": "the saddle", "ΔH_kJ_per_mol": 0, "log10_of_the_prefactor_of_exp(−ΔH/RT)_per_s": 1.8}}}, "species": [{"species": "Ta(NEt2)5", "name": "pentakis(diethylamido)tantalum", "formula": "C20H50N5Ta", "spin": "singlet", "starts_relaxed": {"by the learned potential": 104, "by DFT, until clearly higher": 1}, "in_PBE0-D3(BJ)": {"bonds_to_the_centre": [{"ligand": "NEt2", "count": 2, "distances_Å": {"Ta–N": 2.021}, "bond_order": 0.91, "relaxed_force_constant_N_per_m": 277, "ligand's_intrinsic_charge_e": -0.3}, {"ligand": "NEt2", "count": 2, "distances_Å": {"Ta–N": 2.065}, "bond_order": 0.84, "relaxed_force_constant_N_per_m": 247, "ligand's_intrinsic_charge_e": -0.35}, {"ligand": "NEt2", "count": 1, "distances_Å": {"Ta–N": 1.985}, "bond_order": 1.05, "relaxed_force_constant_N_per_m": 346, "ligand's_intrinsic_charge_e": -0.24}], "angles_degrees": {"N–Ta–N": [86, 87, 91, 96, 97, 110, 112, 138, 166]}, "centre's_charge_e": {"intrinsic": 1.52, "Bader": 2.69}, "dipole_moment_D": 0.42, "highest_filled_level_eV": -5.27, "orbital_gap_eV": 5.03, "zero_point_energy_kJ_per_mol": 1830.6, "entropy_at_298_K_J_per_mol_K": 889, "strongest_harmonic_infrared_bands_[cm⁻¹,km/mol]": [[1043, 267], [2983, 158], [3046, 179], [3118, 217], [3128, 159]], "atoms_Å": "Ta 0.000 0.000 0.000; C -0.131 -3.186 2.614; C 0.780 -2.301 1.774; N 0.247 -1.950 0.473; C 0.150 -3.079 -0.417; C -0.095 -2.668 -1.854; H 0.336 -3.397 3.578; H -0.325 -4.142 2.125; H -1.091 -2.702 2.798; H 0.986 -1.383 2.333; H 1.751 -2.810 1.658; H 1.082 -3.667 -0.366; H -0.646 -3.768 -0.103; H -1.034 -2.119 -1.949; H -0.151 -3.542 -2.504; H 0.717 -2.034 -2.221; C -4.171 0.694 -1.080; C -2.917 -0.132 -1.337; N -2.036 -0.282 -0.200; C -2.697 -0.898 0.938; C -3.309 -2.267 0.681; H -4.846 0.212 -0.370; H -4.723 0.837 -2.011; H -3.918 1.681 -0.684; H -3.230 -1.116 -1.718; H -2.344 0.325 -2.142; H -3.479 -0.231 1.332; H -1.968 -0.992 1.745; H -3.689 -2.691 1.613; H -4.143 -2.219 -0.022; H -2.564 -2.953 0.276; C 4.023 -1.005 0.868; C 3.010 -1.033 -0.270; N 2.056 0.058 -0.254; C 2.713 1.350 -0.416; C 3.742 1.470 -1.534; H 3.519 -1.016 1.837; H 4.674 -1.880 0.817; H 4.659 -0.119 0.832; H 2.460 -1.969 -0.229; H 3.560 -1.049 -1.222; H 1.937 2.098 -0.578; H 3.210 1.637 0.523; H 4.053 2.513 -1.625; H 3.335 1.157 -2.496; H 4.640 0.880 -1.341; C -0.168 3.625 -1.394; C -0.956 2.345 -1.634; N -0.138 1.144 -1.649; C 0.549 0.931 -2.905; C -0.336 0.440 -4.043; H -0.824 4.496 -1.467; H 0.277 3.618 -0.398; H 0.634 3.751 -2.124; H -1.517 2.439 -2.573; H -1.710 2.247 -0.851; H 1.048 1.858 -3.222; H 1.344 0.204 -2.735; H -1.151 1.135 -4.255; H 0.250 0.335 -4.959; H -0.775 -0.530 -3.806; C 1.466 2.788 2.692; C 1.038 1.339 2.521; N -0.092 1.145 1.619; C -1.276 1.904 2.011; C -1.763 1.618 3.423; H 0.708 3.389 3.196; H 1.675 3.246 1.724; H 2.376 2.834 3.293; H 0.804 0.914 3.506; H 1.877 0.764 2.131; H -2.070 1.667 1.305; H -1.081 2.979 1.909; H -2.708 2.137 3.597; H -1.058 1.956 4.184; H -1.932 0.550 3.567"}}, {"species": "HF", "name": "hydrogen fluoride", "formula": "HF", "smiles": "F", "spin": "singlet"}, {"species": "TaF(NEt2)4", "name": "tetrakis(diethylamido)fluorotantalum", "formula": "C16H40FN4Ta", "spin": "singlet", "starts_relaxed": {"by the learned potential": 104, "by DFT, until clearly higher": 3}, "in_PBE0-D3(BJ)": {"bonds_to_the_centre": [{"ligand": "F", "count": 1, "distances_Å": {"Ta–F": 1.931}, "bond_order": 0.65, "relaxed_force_constant_N_per_m": 302, "ligand's_intrinsic_charge_e": -0.54}, {"ligand": "NEt2", "count": 1, "distances_Å": {"Ta–N": 1.959}, "bond_order": 1.11, "relaxed_force_constant_N_per_m": 376, "ligand's_intrinsic_charge_e": -0.2}, {"ligand": "NEt2", "count": 2, "distances_Å": {"Ta–N": 2.041}, "bond_order": 0.9, "relaxed_force_constant_N_per_m": 274, "ligand's_intrinsic_charge_e": -0.31}, {"ligand": "NEt2", "count": 1, "distances_Å": {"Ta–N": 2.003}, "bond_order": 0.99, "relaxed_force_constant_N_per_m": 301, "ligand's_intrinsic_charge_e": -0.27}], "angles_degrees": {"F–Ta–N": [82, 102, 155], "N–Ta–N": [90, 92, 103, 106, 146]}, "centre's_charge_e": {"intrinsic": 1.64, "Bader": 2.76}, "dipole_moment_D": 2.68, "highest_filled_level_eV": -5.77, "orbital_gap_eV": 5.39, "zero_point_energy_kJ_per_mol": 1471.2, "entropy_at_298_K_J_per_mol_K": 799, "strongest_harmonic_infrared_bands_[cm⁻¹,km/mol]": [[1044, 236], [2972, 136], [3043, 148], [3126, 195], [3137, 147]], "atoms_Å": "Ta 0.000 0.000 0.000; F 0.333 0.689 -1.773; C -2.142 3.132 -0.094; C -1.852 2.147 1.026; N -0.491 1.619 0.988; C 0.490 2.536 1.563; C 0.491 2.538 3.083; H -3.162 3.514 -0.010; H -1.463 3.986 -0.069; H -2.035 2.645 -1.064; H -2.554 1.317 0.959; H -2.024 2.625 1.997; H 1.479 2.258 1.199; H 0.296 3.550 1.193; H -0.479 2.825 3.491; H 1.231 3.247 3.460; H 0.738 1.549 3.470; C 3.516 0.208 2.011; C 2.848 -0.756 1.042; N 2.039 -0.095 0.026; C 2.899 0.378 -1.057; C 3.160 -0.679 -2.119; H 4.164 -0.332 2.705; H 2.769 0.747 2.595; H 4.130 0.947 1.491; H 3.622 -1.369 0.560; H 2.223 -1.438 1.615; H 2.453 1.251 -1.529; H 3.856 0.705 -0.633; H 3.593 -1.584 -1.687; H 2.226 -0.947 -2.616; H 3.854 -0.308 -2.876; C 0.228 -1.423 3.861; C -0.734 -1.215 2.700; N -0.153 -1.442 1.382; C 0.165 -2.845 1.181; C 0.582 -3.192 -0.234; H -0.269 -1.183 4.803; H 1.100 -0.774 3.762; H 0.578 -2.453 3.928; H -1.598 -1.885 2.827; H -1.119 -0.196 2.739; H 0.962 -3.156 1.869; H -0.712 -3.450 1.461; H 0.779 -4.262 -0.311; H 1.491 -2.662 -0.521; H -0.200 -2.941 -0.953; C -3.859 -1.053 0.330; C -2.640 -1.647 -0.361; N -1.721 -0.646 -0.888; C -2.145 -0.255 -2.231; C -1.657 -1.205 -3.313; H -4.370 -0.331 -0.309; H -3.572 -0.545 1.253; H -4.575 -1.837 0.590; H -2.122 -2.289 0.348; H -2.979 -2.299 -1.176; H -3.241 -0.205 -2.254; H -1.785 0.747 -2.457; H -1.975 -2.232 -3.122; H -2.047 -0.914 -4.292; H -0.568 -1.184 -3.360"}}, {"species": "HNEt2", "name": "diethylamine", "formula": "C4H11N", "smiles": "CCNCC", "spin": "singlet"}], "run_times": ["search over shapes, conformers and spins, with the learned potential OrbMol-v2, 4 runs (2 to 76 atoms): 10 to 5,278 s each on 4 vCPUs (AMD EPYC).", "PBE0-D3(BJ) relaxations and vibrations, in the DFT code (76 atoms): 95 s on one H200.", "single points in four functionals, with PBE0's charges and bond orders, in the DFT code, 2 runs (76 to 78 atoms): 56 to 61 s each on one H200.", "PBE0-D3(BJ) relaxations and vibrations, in the DFT code, 2 runs (2 to 16 atoms): 4 to 40 s each on 4 vCPUs (AMD EPYC).", "single points in four functionals, with PBE0's charges and bond orders, in the DFT code, 2 runs (2 to 16 atoms): 9 to 66 s each on 4 vCPUs (AMD EPYC).", "PBE0-D3(BJ) relaxations and vibrations, in the DFT code (62 atoms): 1,867 s on 32 vCPUs (AMD EPYC).", "single points in four functionals, with PBE0's charges and bond orders, in the DFT code (62 atoms): 479 s on 32 vCPUs (AMD EPYC).", "PBE0 single points without and with spin–orbit coupling, in the DFT code, 3 runs (62 to 78 atoms): 51 to 94 s each on 32 vCPUs (AMD EPYC).", "PBE0 single points without and with spin–orbit coupling, in the DFT code, 2 runs (2 to 16 atoms): 3 to 6 s each on 4 vCPUs (AMD EPYC).", "search for the saddle point, with the learned potential OrbMol-v2 (78 atoms): 6,160 s on 4 vCPUs (Intel Xeon).", "PBE0-D3(BJ) saddle search and vibrations, in the DFT code (78 atoms): 158 s on one H200."]}